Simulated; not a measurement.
{"formula": "NaLiSnSe2", "space_group": "C2/m", "property": "band gap", "method": {"name": "HSE06, without phonons or spin–orbit coupling, but for the values that name the coupling", "program": "dft", "known_error": "In our tests on 150 semiconductors to which it gave 1 to 4 eV, HSE06 missed the measured gap by 0.3 eV on average, and was up to about 1 eV too narrow in ionic ones."}, "notes": ["HSE06's band edges were sought on its k-mesh, at points where the ground state's bands lie at or near their edges, and where its own levels pointed to a narrower gap. So a place that symmetry doesn't fix is usually taken from those bands, and is only rough.", "The change that spin–orbit coupling makes to the gap is from HSE06 made self-consistent with it.", "Coordinates of k are in the reciprocal axes of the conventional cell."], "values": {"band_gap_eV": 1.81, "gap_type": "indirect, but nearly direct", "valence_top_at": "near k = (0.93, 0.08, −0.05)", "conduction_bottom_at": "zone-boundary point k = (1, 0, 0)", "least_direct_gap_eV": 1.82, "least_direct_gap_at": "zone-boundary point k = (1, 0, 0)", "band_gap_with_spin_orbit_eV": 1.78, "gap_type_with_spin_orbit": "direct, or nearly so", "least_direct_gap_with_spin_orbit_eV": 1.78}, "structure": {"cell": {"a": 15.274, "b": 4.082, "c": 8.294, "beta": 99.34}, "sites": [["Na", "4i", 0.18, 0, 0.2837], ["Li", "4i", 0.198, 0, 0.9181], ["Sn", "4i", 0.4492, 0, 0.2881], ["Se", "4i", 0.154, 0, 0.6162], ["Se", "4i", 0.3665, 0, 0.9755]], "relaxed_in": "r²SCAN+rVV10", "starting_structure": "a calculated one from the Alexandria database"}, "ground_state": {"method": "r²SCAN+rVV10", "program": "dft", "energy_above_hull_meV_per_atom": 67, "band_gap_eV": 1.52, "band_gap_with_spin_orbit_eV": 1.49, "magnetic_order": "none"}, "notes_on_the_results": {"notes": ["At their nearest, the two edges' k-points lie 0.13 Å⁻¹ apart."]}, "run_times": {"this_property": ["HSE06 single point with band energies, 2 runs (10 atoms): 10 s (16 k-points, bands at 1 k-point) and 14 s (36 k-points, bands at 6 k-points) on 16 vCPUs (Intel Xeon).", "HSE06+SOC single point with band energies (10 atoms, 16 k-points, bands at 1 k-point): 44 s on 16 vCPUs (Intel Xeon).", "Together these used 18 vCPU-minutes."]}}